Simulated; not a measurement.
{"formula": "Pb(SeH)Br", "space_group": "C2/m", "property": "orbital make-up of the electronic states", "method": {"name": "r²SCAN+rVV10, with Löwdin's projections of the states", "program": "our DFT code", "known_error": "In our tests on 61 crystals, our DFT code and VASP agreed within 0.05 eV on a centre and 1 point on a share nine times in ten, but another choice of orbitals often changes a share by 10 to 60% of itself, and typically moves a centre by 0.1 eV, or by 0.3 for an early metal's d and 0.7 for a metal's p."}, "notes": ["Our DFT code projects the states on free atoms' orbitals, made orthogonal by Löwdin's method, and our own script averages over energy, so counts and shares are approximate.", "A shell's centre is the mean energy of the middle 80% of its filled states, over all its element's atoms, and its marks are the means around their 10% and 90% points. Its count includes its share of the bonds, so a formally empty shell has one too.", "The shares of the highest filled and the lowest empty state are means over any states that are degenerate with them. Those within 0.3 eV can differ, since a flatter band nearby can outweigh that state.", "The rest of the states lies in shells that aren't named, such as most elements' outer s, or in no orbital, as between the atoms.", "These states are calculated without spin–orbit coupling, which would split Br 4p, Pb 6p and Se 4p.", "The remaining notes are on the crystal's structure and ground state.", "Without spin–orbit coupling, the gap in r²SCAN+rVV10 of a compound of Pb, Bi or Po can be far wider than the real one, as it is in PbTe and Bi₂Te₃.", "With spin–orbit coupling a gap in r²SCAN+rVV10 is usually too narrow, so it needn't be nearer the real one than the gap without."], "values": {"filled_shells": {"Pb 6s": {"electrons_per_atom": 2.0, "centre_eV": -7.05, "lower_mark_eV": -8.3, "upper_mark_eV": -1.6}, "Pb 6p": {"electrons_per_atom": 1.5, "centre_eV": null, "lower_mark_eV": null, "upper_mark_eV": -0.9}, "H 1s": {"electrons_per_atom": 0.6, "centre_eV": -4.46, "lower_mark_eV": -5.5, "upper_mark_eV": -2.8}, "Se 4p": {"electrons_per_atom": 4.4, "centre_eV": -2.22, "lower_mark_eV": null, "upper_mark_eV": -0.5}, "Br 4p": {"electrons_per_atom": 5.4, "centre_eV": -2.2, "lower_mark_eV": -3.7, "upper_mark_eV": -1.2}}, "shares_within_0.3_eV_of_the_valence_band_top_percent": {"Se 4p": 71, "Br 4p": 11, "Pb 6s": 9, "Pb 6p": 7, "the rest": 1}, "shares_within_0.3_eV_of_the_conduction_band_bottom_percent": {"Pb 6p": 72, "Se 4p": 9, "Pb 6s": 3, "Br 4p": 3, "H 1s": 3, "the rest": 10}, "shares_of_the_highest_filled_state_percent": {"Se 4p": 78, "Pb 6s": 9, "Br 4p": 7, "Pb 6p": 5, "the rest": 1}, "shares_of_the_lowest_empty_state_percent": {"Pb 6p": 73, "Se 4p": 8, "Pb 6s": 4, "H 1s": 3, "Br 4p": 2, "the rest": 10}}, "structure": {"cell": {"a": 11.537, "b": 4.338, "c": 9.093, "beta": 116.75}, "sites": [["Pb", "4i", 0.1792, 0, 0.1878], ["H", "4i", 0.0801, 0, 0.6451], ["Se", "4i", 0.1809, 0, 0.5884], ["Br", "4i", 0.4064, 0, 0.1214]], "relaxed_in": "r²SCAN+rVV10", "starting_structure": "a calculated one, made by putting other elements into a structure from the Materials Project or the Crystallography Open Database and relaxing it with the learned potential PET-OMat"}, "ground_state": {"method": "r²SCAN+rVV10", "program": "our DFT code", "energy_above_hull_meV_per_atom": 27, "magnetic_order": "none"}, "notes_on_the_results": {"notes": ["Part of Pb 6p lies far down, among the s bands, which pull its lower mark down to −12.1 eV, and can pull its centre too, which comes out at −3.33 eV, so neither is given as a value.", "Part of Se 4p lies far down, among the s bands, which pull its lower mark down to −5.5 eV, so that isn't given as a value.", "Energies are from the valence-band top, and states are counted down to −12 eV, or −17 for Pb 6s, Pb 6p, Se 4p and Br 4p. A shell may have gaps between its marks, so its centre is a mean and needn't be a level. Weight in a distant band can pull a mark far out, and the centre too."]}, "run_times": {"this_property": ["Our DFT code, r²SCAN+rVV10 single point with density of states (8 atoms, 7×7×7 k-mesh, 14×14×14 k-mesh for the density of states): 67 s on 16 vCPUs (Intel Xeon)."]}}